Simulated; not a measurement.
{"formula": "Sr3Y3MgSe8", "space_group": "R-3m", "property": "optical response and colour of a metal", "method": {"name": "r²SCAN+rVV10", "program": "dft", "known_error": "In our tests on 21 metals, its reflectance near 633 nm missed the measured one by 4 percentage points in the median, but by 19 to 28 in copper, TiN and AuAl₂, and in an earlier test by 38 in VN."}, "notes": ["The spectrum is that of independent particles, without local fields or spin–orbit coupling. The free electrons' damping isn't calculated, but taken as 0.1 eV. The transitions between bands are smeared by 0.1 eV, and their lifetimes, which would smooth peaks and dips, are left out.", "A reflectance is a flat surface's at normal incidence, and the colour is that of its mirror reflection in daylight. They and ε are means over polarisations. The film is free-standing and has that mean ε, and the sunlight is AM1.5G. The sphere is far smaller than the wavelength, and a value for a range is a mean over photon energy.", "The lowest plasmon is taken as the first energy at which ε₁ rises through zero with an ε₂ under 2, or under 5 if that zero is sharp. The strongest peak of energy loss can lie far higher."], "values": {"unscreened_plasma_energy_of_free_electrons_eV": 2.4, "least_unscreened_plasma_energy_over_polarisations_eV": 2.33, "polarisation_of_plasmon_and_onset": "none, as they are those of the mean ε", "lowest_plasmon_eV": 1.0, "interband_onset_eV": null, "width_of_clear_window_above_plasmon_eV": 2.15, "reflectance_percent": {"450 nm": 19, "550 nm": 16, "633 nm": 14, "650 nm": 13}, "permittivity_at_633_nm": {"ε1": 4.7, "ε2": 0.24}, "interband_ε2": {"0.5 eV": 0.29, "0.75 eV": 0.05, "1 eV": 0.02, "1.25 eV": 0.31, "1.5 eV": 0.68, "2 eV": 0.17, "3 eV": 0.45, "5 eV": 5.0}, "colour_CIELAB": {"L*": 47, "a*": -1, "b*": -7, "C*": 7}, "sunlight_absorbed_by_an_opaque_piece_percent": 79, "daylight_through_a_10_nm_film_percent": 91, "width_of_hyperbolic_range_eV": 0.0, "absorption_of_a_small_sphere_in_water_um2_per_um3": {"400 to 700 nm": 1.1, "700 to 1350 nm": 3.0}, "mean_interband_ε2_from_800_to_2500_nm": 0.26}, "structure": {"cell": {"a": 8.249, "c": 21.142}, "sites": [["Sr", "9d", 0.5, 0, 0.5], ["Y", "9e", 0.5, 0, 0], ["Mg", "3a", 0, 0, 0], ["Se", "6c", 0, 0, 0.2563], ["Se", "18h", 0.1638, 0.8362, 0.074]], "relaxed_in": "r²SCAN+rVV10", "starting_structure": "a calculated one from the Alexandria database"}, "ground_state": {"method": "r²SCAN+rVV10", "program": "dft", "energy_above_hull_meV_per_atom": 48, "magnetic_order": "none"}, "notes_on_the_results": {"notes": ["The free electrons' plasma energy is 2.40 eV (2.4 across c and 2.3 along c). With the transitions between bands, the lowest plasmon lies at 1.00 eV, where the mean ε₁ rises through zero and ε₂, with the free electrons' part, is 0.59. By axis, the lowest plasmons are: 1.01 eV across c and 0.99 eV along c.", "Up to 8 eV, the mean ε₂ of the transitions between bands has local peaks of 0.84 at 1.4 eV, 7.5 at 4.0 eV and 8.9 at 6.4 eV. It is already over 1 at 0.3 eV, the lowest energy that is looked at, so no onset is given. But it falls under 1 higher up. Counting only energies below 5 eV, it stays there longest from 0.37 eV, and that stretch ends at 3.15 eV. It stays under 1 from the plasmon up to 3.15 eV, which is a clear window of 2.15 eV.", "Between 0.5 and 5 eV, a small sphere of it in water absorbs with its most prominent peak at 0.81 eV, where its cross-section for each volume is 72 μm² per μm³ and ε is −3.5 + 1.1i for the polarisation that absorbs most. The sphere's plasmon needs ε₁ near −3.5 and a small ε₂.", "From 6.92 eV to 7.28 eV, ε₁ is negative for one polarisation and positive for another. But to count as hyperbolic it has to be larger in size than ε₂ in both, and no such range is 0.05 eV wide. Within that stretch it comes nearest at 7.16 eV, where ε is −0.95 + 6.7i across c and 0.58 + 6.7i along c.", "The remaining notes are on the crystal's structure and ground state.", "The ground state's Fermi level lies about 0.5 eV above a gap of about 1.7 eV, with 1 electron between them for every 15 atoms."]}, "run_times": {"this_property": ["r²SCAN+rVV10 single point with independent-particle optics (15 atoms, 162 k-points, 81-point k-mesh for the optics, 246 bands, k·p interpolation between the k-points): 70 s on 16 vCPUs (Intel Xeon)."]}}